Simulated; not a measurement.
{"series": "PtF6* + H* → PtF5* + HF*, on the clean faces of conductors", "what_changes": "the face", "about": "These values are gathered from the members' own records, and the series may have further members that aren't given here. A pair of members is compared in the methods that have both. The methods disagree on it if two put it in opposite orders, each by more than any stated margin, and it's otherwise too close to tell if one is within that margin. Signs are counted likewise. A percentage is null where the mean size is within the margin. Agreement between methods doesn't show that they're right.", "quantities": [{"quantity": "the reaction's energy, in eV", "methods_and_checks": ["Plane-wave PAW DFT. rev-vdW-DF2 made the structures and vibrations, from starts that learned potentials proposed, and r²SCAN+rVV10, optB88-vdW and RPBE are single points on those structures. optB88-vdW is close kin to rev-vdW-DF2, so their agreement shows little, and RPBE has no dispersion, so it binds large fragments too weakly. A star marks what is adsorbed. Each fragment is alone in its cell on a clean face, where a film that grows is crowded and rough. Energies are electronic, with no zero-point energy unless they say so. Against 9 binding energies of H, O and small molecules on Ru, Rh and Ir, derived from measurements, the mean absolute error was 0.33 eV (29% of the mean size) in rev-vdW-DF2, 0.49 (43%) in r²SCAN+rVV10, 0.33 (29%) in optB88-vdW and 0.29 (25%) in RPBE. In rev-vdW-DF2, all of them were too strong. RPBE's error is mostly that of NH₃ and two alkanes, which it binds too weakly or not at all. In rev-vdW-DF2, 7 differences between them of over 0.2 eV (0.61 on average) were 25% off, and 100% had the right sign. So rev-vdW-DF2 missed our pass mark (0.2 eV and 25%, with differences under 50% off and 85% right in sign). Trends between faces are barely tested. No measured case had a halogen, a precursor or a large ligand, or was on Mo or a compound. In all 26 whole reactions that were checked against tabulated enthalpies (of metal halides, carbonyls and RuO₄), all four methods put the way from the gaseous precursor to the film too far uphill, by a mean 1.6 to 1.9 eV a molecule (47% to 57% of the mean size). Their spread doesn't show this error, and how it's shared among the steps is unknown."], "members": [{"member": "Pt(111)", "note": "PtF6* is taken as it lands from the gas, with no full bond from its Pt to the slab. A form with one may be much lower, and may be the one in which it lands on another face.", "rev-vdW-DF2": -0.76, "r²SCAN+rVV10": -0.64, "optB88-vdW": -0.78, "RPBE": -0.73}, {"member": "PtSi(011)", "note": "PtF6* is taken as it lands from the gas, with no full bond from its Pt to the slab. A form with one may be much lower, and may be the one in which it lands on another face.", "rev-vdW-DF2": -0.28, "r²SCAN+rVV10": -0.04, "optB88-vdW": -0.23, "RPBE": -0.13}]}, {"quantity": "the barrier, as the rise from the reactants to the highest of them, the top and the products, in eV"}]}